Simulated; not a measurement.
{"formula": "C10H10O6", "space_group": "P-1", "property": "refractive index and optical absorption", "method": {"name": "r²SCAN+rVV10 by independent particles, moved to HSE06's gap, without excitons, local fields, phonons or spin–orbit coupling", "program": "dft", "known_error": "In our tests on three crystals of molecules or rare-gas atoms the refractive index was 6 to 9% too high, partly because their relaxed cells are denser than the measured ones."}, "notes": ["Local fields, which are strong in a molecule or a molecular ion, would lower the index most along its bonds, and can halve the birefringence, though they hardly changed a carbonate's.", "The onsets rest on HSE06's gap, which is too narrow in such crystals, and leave out excitons, which lower a real edge and so take back much of that error, or reverse it. In our two tests, that gap lay 0.3 and 0.4 eV above the measured edge of absorption.", "The remaining notes are on the crystal's structure and ground state.", "In a crystal of molecules, the gap in r²SCAN+rVV10 was typically 35 to 45% narrower than by G₀W₀ in our tests."], "structure": {"cell": {"a": 6.318, "b": 6.768, "c": 6.662, "alpha": 103.05, "beta": 115.58, "gamma": 107.34}, "sites": [["C", "2i", 0.0269, 0.2081, 0.1295], ["C", "2i", 0.0692, 0.2988, 0.6593], ["C", "2i", 0.1485, 0.5377, 0.8145], ["C", "2i", 0.2169, 0.9558, 0.0752], ["C", "2i", 0.2429, 0.1628, 0.2045], ["H", "2i", 0.2176, 0.0919, 0.6262], ["H", "2i", 0.2329, 0.5557, 1.0039], ["H", "2i", 0.304, 0.6539, 0.8054], ["H", "2i", 0.3882, 0.9259, 0.139], ["H", "2i", 0.4318, 0.2889, 0.3655], ["O", "2i", 0.0718, 0.4183, 0.2665], ["O", "2i", 0.158, 0.8396, 0.5015], ["O", "2i", 0.2728, 0.2574, 0.7211]], "relaxed_in": "r²SCAN+rVV10", "starting_structure": "a measured one from the Crystallography Open Database"}, "values": {"refractive_index_at_long_wavelengths": 1.72, "electronic_permittivity": 2.96, "refractive_index_at_589_nm": 1.75, "refractive_index_at_589_nm_by_polarisation": {"at 21° from c": 1.51, "at 36° from a": 1.85, "at 33° from b": 1.88}, "birefringence_at_long_wavelengths": 0.345, "birefringence_at_589_nm": 0.376, "abbe_number": 28, "onset_of_direct_absorption_at_1_per_μm_eV": 4.49, "onset_above_band_gap_eV": 0.05, "onset_of_direct_absorption_at_10_per_μm_eV": 4.56, "direct_absorption_at_589_nm_per_μm": 0, "efficiency_of_an_ideal_solar_cell_0.5_μm_thick_by_direct_absorption_percent": 0.0}, "ground_state": {"method": "r²SCAN+rVV10", "program": "dft", "energy_above_hull_meV_per_atom": 212, "magnetic_order": "none"}, "notes_on_the_results": {"notes": ["Every transition is moved up by 0.91 eV, which makes the least direct gap 4.49 eV, as in HSE06. The band gap in HSE06 is 4.45 eV, and without phonons nothing is absorbed between the two.", "The transition across r²SCAN+rVV10's least direct gap, at Γ, is weak: its Kane energy 2|p|²/m is 0.74 eV, as a mean over polarisations. The first transition at that point whose mean Kane energy is 1 eV or more lies 1.33 eV higher. But absorption is strong just above that gap, so the transition across the least direct gap doesn't describe the edge.", "The polarisations' onsets lie close together: their spread, from where one reaches 1 per μm to where all do, is 0.07 eV.", "Up to 11 eV, the mean ε₂, smoothed by 0.1 eV, has 5 peaks, of which the lowest in energy and the most prominent are 1.8 at 4.7 eV, 4.5 at 5.9 eV, 2.1 at 7.1 eV and 2.2 at 8.3 eV.", "The remaining notes are on the crystal's structure and ground state.", "Its volume ends 8% smaller than in the measured structure from which it began. The calculation leaves out thermal and zero-point expansion."]}, "run_times": {"this_property": ["HSE06 single point with band energies (26 atoms, 3×3×3 k-mesh, bands at 8 k-points): 8 s on 16 vCPUs (AMD EPYC).", "r²SCAN+rVV10 single point with independent-particle optics (26 atoms, 80 k-points, 102 bands, k·p interpolation between the k-points): 30 s on 16 vCPUs (Intel Xeon).", "r²SCAN+rVV10 single point with independent-particle optics (26 atoms, 80 k-points, 1 k-point for the optics, 38 empty bands): 16 s on 16 vCPUs (Intel Xeon).", "Together these used 14 vCPU-minutes."]}}